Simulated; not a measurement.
{"formula": "Pd12SnSb3", "space_group": "P4/mmm", "property": "Mössbauer parameters", "of": {"nucleus": "121Sb"}, "method": {"name": "r²SCAN", "program": "dft", "known_error": "In our tests its isomer shifts missed 16 measured ones by 0.5 mm/s on average, and its quadrupole couplings missed 83 measured ones of various elements, three of them Sb's, by 10% in the median."}, "notes": ["The parameters are for atoms at rest. Velocities are for the γ ray of 37.13 keV. The coupling is eQVzz, for the ground level's tabulated quadrupole moment Q of −543 mb (Stone, IAEA, INDC(NDS)-0833, 2021). A site's number counts its element's sites in the structure's order.", "The isomer shift is against InSb, from the density at the nucleus by a straight line that is fitted to the measured shifts of 16 sites. In our tests that line put InSb itself at +0.47 mm/s, and not at zero. How well it ranks similar crystals hasn't been tested.", "Spin–orbit coupling is left out, which can move the gradients at and beside Sn and Sb. In our tests it moved some heavy elements' by next to nothing, and Bi's in Bi₂Se₃ by over half."], "caution": "Some of these results are doubtful; see the notes after them.", "structure": {"cell": {"a": 4.018, "c": 16.052}, "sites": [["Pd", "1a", 0, 0, 0], ["Pd", "1b", 0, 0, 0.5], ["Pd", "2g", 0, 0, 0.2503], ["Pd", "4i", 0, 0.5, 0.1246], ["Pd", "4i", 0, 0.5, 0.3747], ["Sn", "1c", 0.5, 0.5, 0], ["Sb", "1d", 0.5, 0.5, 0.5], ["Sb", "2h", 0.5, 0.5, 0.2487]], "relaxed_in": "r²SCAN", "starting_structure": "a calculated one from the Alexandria database"}, "values": {"sites": {"Sb1": {"isomer_shift_mm_per_s": 0.51, "quadrupole_coupling_mm_per_s": -0.37, "Vzz_1e21_V_per_m2": 0.84, "asymmetry": 0, "Vzz_axis": "along c"}, "Sb2": {"isomer_shift_mm_per_s": 0.56, "quadrupole_coupling_mm_per_s": -0.45, "Vzz_1e21_V_per_m2": 1.04, "asymmetry": 0, "Vzz_axis": "along c"}}, "mean_isomer_shift_mm_per_s": 0.54}, "ground_state": {"method": "r²SCAN", "program": "dft", "energy_above_hull_meV_per_atom": 55, "magnetic_order": "none"}, "notes_on_the_results": {"notes": ["At Sb1, a coarser mesh of k-points changes the quadrupole coupling by 0.04 mm/s.", "At Sb2, a coarser mesh of k-points changes the quadrupole coupling by 0.06 mm/s.", "By Löwdin's projections, Sb1's valence shell holds 1.62 s and 3.14 p electrons, of which the p orbital along the axis of Vzz holds 1.04 electrons, and the two across it 1.05 each on average; Sb2's valence shell holds 1.62 s and 3.14 p electrons, of which the p orbital along the axis of Vzz holds 1.04 electrons, and the two across it 1.05 each on average. These counts move charge from anions to cations, so they compare only between sites with like neighbours, and to about 0.03 electron. In our tests an imbalance of under 0.2 electron followed the gradient poorly. In a few test crystals an s electron was worth about −19 mm/s of shift, and a p electron +1."]}, "run_times": {"this_property": ["r²SCAN single point with electric field gradients (16 atoms, 726 k-points): 30 s on 16 vCPUs (Intel Xeon).", "r²SCAN single point with electric field gradients (16 atoms, 324 k-points): 45 s on 4 vCPUs (Intel Xeon).", "r²SCAN single point (16 atoms, 864 k-points): 44 s on 16 vCPUs (Intel Xeon).", "Together these used 23 vCPU-minutes."]}}